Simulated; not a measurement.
{"material": "amorphous SiO₂/largely crystalline HfO₂ with an oxide layer of 75% Be and 25% In", "family": "dipole layers between amorphous silica and largely crystalline hafnia", "design": {"dopant": "In", "codopant": "Be", "share": 75}, "added_cations_1e14_per_cm2": {"Be": 5.44, "In": 1.81}, "method": "Learned potentials made this structure. NEP89 quenched the two films, and PET-MAD relaxed them, and then, with every mass set to 25 u, melted the middle of the stack at 5000 K, held it at 3200 K for 4.5 ps, cooled it to 1400 K in 9 ps and then to 100 K, and relaxed it. r²SCAN at 500 eV (PAW, Γ point, dipole correction) then relaxed it for up to 12 steps, towards 0.12 eV/Å. Atoms tagged 0 stayed where the potentials put them, and those tagged 2 moved as one body. The undoped stacks' and crystalline oxides' values were calculated beforehand in the DFT code, with the same PAW files. A threshold shift is the vacuum step of a blank, which is the same stack with a layer of HfO₂, less this stack's.", "check_against_measurements": "This method missed its check: for six elements, differences between mean shifts were 0.32 V off, where 0.25 was allowed and predicting no change gives 0.44. That supports a large change's direction, and not its size. The other quantities are unchecked. No measured shift was compared for Be. No measured shift was compared for In.", "limits": "There is no silicon channel, gate metal or fixed charge, and the layer was put at the interface by hand. The potentials have no explicit long-range electrostatics. PET-MAD's energies favour large dipoles more than r²SCAN's do, so it probably exaggerates differences between layers. The slab's free faces can set its gap. The melt's height is fixed by an assumed volume for each oxide, which the added thickness mostly repeats.", "note": "This is one small glass. Its step scatters from glass to glass by 0.6 to 1.2 V, depending on the layer, so only the mean of many is a prediction. A state's shares are as the DFT code divides it among the atoms, and another division would give other shares.", "zero_of_the_shifts": "The blank only adds HfO₂ to HfO₂, which should shift nothing, yet its vacuum step lies 0.26 ± 0.05 V from that of the stack with no layer, for an unknown cause. So the zero of these shifts is unsure by about that much, and those from the blank were mostly more negative than the measured ones.", "threshold_shift_of_all_cells_V": {"mean": 0.143, "standard_error": 0.076, "cells": 128, "mean_from_the_stack_with_no_layer": 0.407}, "r2SCAN": {"vacuum_step_hafnia_less_silica_eV": -1.395, "slab_gap_eV": 3.37, "highest_filled_state_shares": {"Si": 0.01, "O": 0.93, "Hf": 0.03, "Be": 0.03, "In": 0.0}, "lowest_empty_state_shares": {"Si": 0.03, "O": 0.53, "Hf": 0.07, "Be": 0.03, "In": 0.34}, "threshold_shift_V": -0.133, "largest_force_left_eV_per_angstrom": 0.043, "dopants": {"Be": {"effective_coordination_number": 3.64, "oxygen_bond_angstrom": 1.627, "share_of_its_oxygens_on_Si": 0.35, "share_of_its_oxygens_on_Hf": 0.71}, "In": {"effective_coordination_number": 4.04, "oxygen_bond_angstrom": 2.099, "share_of_its_oxygens_on_Si": 0.38, "share_of_its_oxygens_on_Hf": 0.5}}, "Si_O_Si_bridges": 43, "oxygens_on_one_Si": 10, "O_O_bonds": 0}, "structure_from_the_learned_potentials": {"cell_angstrom": [10.5, 10.5, 28.0], "elements": "Si O O O O O O O O O Si O Si O O Si Si Si O O O O Si O O O O O Si O O Si O O O Si Si O O O O O O O O Si O Si O O Si Si Si O Si Si Si Si O O Si O O Si O O O Si O O Si O O O Hf Hf Hf O O Hf Hf O O O O Hf O O O Hf O O Hf O O O Hf O O Hf Hf Hf O Hf O O O O Hf O Hf O O O Hf Hf O O O O Hf O Hf O Hf O O O O Hf O O O O O O O Hf O O O O Hf Hf Be Be O O Be Be O O O In Be O O In Be O O", "tags": "10111111100010110000100100100100111111000100100010111111100011001100011121121111111122221112121212122121122122222111212221212212122211211121122211111111111111111", "positions_angstrom": [[6.874, 4.193, 11.619], [1.604, 3.578, 8.625], [9.095, 1.681, 9.411], [10.14, 3.66, 10.562], [8.057, 5.278, 11.672], [8.182, 9.83, 10.007], [7.469, 10.044, 12.696], [5.927, 4.595, 10.318], [5.687, 9.585, 10.65], [5.848, 6.997, 8.988], [1.526, 3.075, 7.092], [8.261, 9.441, 5.361], [9.149, 2.421, 10.823], [1.726, 1.472, 7.027], [10.048, 6.792, 11.808], [1.018, 6.792, 11.12], [8.939, 3.014, 6.007], [4.393, 4.19, 7.034], [9.164, 0.213, 7.484], [5.529, 4.785, 5.976], [3.857, 0.938, 10.635], [5.599, 0.946, 6.19], [9.341, 0.075, 5.867], [0.006, 9.378, 12.329], [7.541, 5.536, 7.546], [2.897, 3.779, 6.429], [3.848, 2.364, 12.982], [0.413, 10.182, 5.605], [8.28, 0.438, 8.805], [2.079, 7.021, 12.297], [4.138, 5.215, 8.267], [7.196, 8.347, 5.993], [1.423, 5.408, 10.416], [7.62, 7.856, 11.666], [0.964, 0.025, 10.186], [0.478, 0.252, 11.711], [1.614, 9.212, 9.444], [6.298, 4.175, 13.088], [1.435, 9.415, 7.845], [3.192, 10.084, 5.956], [8.231, 4.339, 5.304], [9.867, 1.414, 11.888], [5.116, 2.912, 7.73], [6.744, 0.899, 8.52], [8.572, 6.754, 9.554], [7.1, 5.345, 5.986], [7.702, 2.66, 7.031], [7.386, 6.855, 8.489], [3.133, 9.057, 9.986], [7.171, 6.848, 5.306], [1.193, 3.858, 10.15], [4.962, 5.723, 9.607], [3.04, 1.785, 11.775], [5.829, 6.345, 14.924], [4.368, 10.088, 9.838], [8.59, 6.658, 11.157], [7.184, 9.367, 11.223], [1.708, 10.411, 6.588], [7.702, 8.119, 7.523], [9.097, 1.572, 5.216], [0.797, 3.865, 15.376], [2.154, 3.203, 14.739], [4.488, 10.1, 8.185], [6.295, 1.896, 7.328], [0.901, 7.862, 9.907], [1.814, 0.811, 12.596], [5.653, 8.899, 6.011], [4.717, 10.113, 6.576], [10.487, 3.394, 6.518], [2.114, 2.884, 11.041], [3.631, 6.506, 12.352], [4.012, 6.244, 10.773], [4.677, 6.031, 22.784], [4.031, 7.05, 18.367], [4.805, 6.02, 16.825], [6.116, 9.534, 21.258], [9.936, 2.338, 17.435], [4.522, 7.676, 12.953], [0.178, 5.26, 14.923], [7.338, 0.925, 18.625], [2.279, 7.748, 18.602], [3.261, 0.213, 15.353], [6.194, 2.55, 19.229], [3.133, 5.001, 17.058], [2.235, 6.033, 22.733], [0.865, 2.534, 21.252], [9.928, 9.533, 22.784], [5.001, 0.784, 20.966], [1.315, 6.014, 19.126], [1.558, 1.04, 14.837], [1.085, 9.602, 19.026], [10.25, 7.784, 20.97], [4.554, 9.565, 16.285], [5.002, 7.782, 20.971], [6.427, 5.978, 19.185], [10.251, 4.284, 20.968], [0.012, 9.576, 17.15], [2.235, 2.534, 22.726], [6.636, 9.58, 19.067], [8.781, 4.282, 22.361], [6.118, 2.533, 21.262], [7.487, 4.266, 18.545], [9.928, 6.033, 22.784], [7.452, 7.665, 18.598], [3.53, 9.776, 18.052], [5.001, 4.282, 20.97], [2.277, 0.781, 20.77], [8.124, 3.212, 16.666], [0.866, 6.034, 21.258], [2.235, 9.537, 22.731], [3.529, 4.281, 22.358], [7.486, 2.536, 22.74], [7.529, 4.279, 20.777], [5.82, 1.379, 17.148], [2.169, 4.221, 18.534], [6.398, 2.693, 15.612], [7.529, 0.789, 20.777], [1.002, 2.466, 19.094], [7.528, 7.783, 20.776], [4.676, 9.532, 22.782], [3.529, 0.782, 22.356], [0.137, 10.028, 15.102], [6.115, 6.032, 21.26], [3.937, 7.816, 15.741], [3.53, 7.782, 22.36], [7.486, 9.537, 22.731], [9.11, 8.375, 17.809], [2.279, 4.285, 20.772], [6.024, 9.023, 14.79], [8.78, 7.783, 22.36], [9.929, 2.532, 22.781], [10.25, 0.783, 20.966], [7.657, 2.797, 11.282], [8.73, 2.604, 19.006], [4.676, 2.531, 22.784], [1.182, 0.932, 17.031], [5.759, 4.135, 17.404], [2.446, 0.86, 18.674], [7.486, 6.034, 22.733], [8.592, 5.819, 17.847], [8.982, 0.509, 17.464], [2.278, 7.783, 20.776], [0.866, 9.533, 21.256], [8.782, 0.783, 22.361], [3.621, 3.594, 13.966], [6.54, 10.282, 13.951], [6.589, 1.134, 14.559], [3.568, 2.538, 18.44], [5.106, 2.703, 18.07], [4.932, 7.663, 14.391], [8.484, 7.664, 15.104], [0.723, 3.976, 17.059], [1.035, 7.801, 16.946], [9.187, 8.976, 13.734], [5.335, 4.993, 13.996], [3.826, 5.168, 13.282], [10.432, 2.438, 15.283], [9.858, 6.512, 16.362], [6.87, 7.637, 15.423], [4.84, 3.805, 15.045], [6.345, 7.707, 16.96]]}, "structure_after_r2SCAN": {"cell_angstrom": [10.5, 10.5, 28.0], "elements": "Si O O O O O O O O O Si O Si O O Si Si Si O O O O Si O O O O O Si O O Si O O O Si Si O O O O O O O O Si O Si O O Si Si Si O Si Si Si Si O O Si O O Si O O O Si O O Si O O O Hf Hf Hf O O Hf Hf O O O O Hf O O O Hf O O Hf O O O Hf O O Hf Hf Hf O Hf O O O O Hf O Hf O O O Hf Hf O O O O Hf O Hf O Hf O O O O Hf O O O O O O O Hf O O O O Hf Hf Be Be O O Be Be O O O In Be O O In Be O O", "tags": "10111111100010110000100100100100111111000100100010111111100011001100011121121111111122221112121212122121122122222111212221212212122211211121122211111111111111111", "positions_angstrom": [[6.823, 4.286, 11.718], [1.604, 3.578, 8.625], [9.006, 1.701, 9.463], [10.052, 3.742, 10.492], [7.977, 5.388, 11.772], [8.169, 9.769, 9.925], [7.492, 10.253, 12.506], [5.797, 4.693, 10.487], [5.624, 9.726, 10.626], [5.848, 6.997, 8.988], [1.526, 3.075, 7.092], [8.261, 9.441, 5.361], [9.088, 2.506, 10.835], [1.726, 1.472, 7.027], [9.935, 6.958, 11.814], [0.875, 6.929, 11.071], [8.939, 3.014, 6.007], [4.393, 4.19, 7.034], [9.164, 0.213, 7.484], [5.529, 4.785, 5.976], [3.827, 1.138, 10.475], [5.599, 0.946, 6.19], [9.341, 0.075, 5.867], [0.083, 9.505, 12.19], [7.541, 5.536, 7.546], [2.897, 3.779, 6.429], [3.869, 2.592, 12.804], [0.413, 10.182, 5.605], [8.28, 0.438, 8.805], [1.962, 7.113, 12.222], [4.138, 5.215, 8.267], [7.196, 8.347, 5.993], [1.223, 5.57, 10.281], [7.439, 7.927, 11.615], [0.922, 0.219, 10.053], [0.503, 0.406, 11.6], [1.561, 9.334, 9.442], [6.342, 4.287, 13.261], [1.435, 9.415, 7.845], [3.192, 10.084, 5.956], [8.231, 4.339, 5.304], [9.872, 1.536, 11.892], [5.116, 2.912, 7.73], [6.744, 0.899, 8.52], [8.53, 6.738, 9.589], [7.1, 5.345, 5.986], [7.702, 2.66, 7.031], [7.386, 6.855, 8.489], [3.058, 9.212, 10.043], [7.171, 6.848, 5.306], [1.101, 3.999, 10.089], [4.907, 5.782, 9.605], [3.035, 1.988, 11.627], [5.667, 6.671, 14.761], [4.31, 10.207, 9.812], [8.478, 6.758, 11.195], [7.12, 9.443, 11.132], [1.708, 10.411, 6.588], [7.702, 8.119, 7.523], [9.097, 1.572, 5.216], [0.646, 4.294, 15.001], [1.991, 3.591, 14.363], [4.488, 10.1, 8.185], [6.295, 1.896, 7.328], [0.782, 8.03, 9.897], [1.843, 1.0, 12.425], [5.653, 8.899, 6.011], [4.717, 10.113, 6.576], [10.487, 3.394, 6.518], [2.074, 3.133, 11.027], [3.542, 6.732, 12.19], [3.87, 6.437, 10.612], [4.533, 6.525, 22.408], [3.948, 7.626, 18.204], [4.802, 6.545, 16.765], [5.972, 10.028, 20.881], [9.816, 2.798, 17.108], [4.367, 7.947, 12.774], [0.053, 5.702, 14.571], [7.195, 1.396, 18.244], [2.162, 8.232, 18.238], [3.162, 0.676, 15.09], [6.055, 3.02, 18.853], [3.061, 5.603, 16.825], [2.092, 6.527, 22.356], [0.722, 3.027, 20.876], [9.784, 10.027, 22.407], [4.857, 1.278, 20.59], [1.157, 6.507, 18.756], [1.458, 1.478, 14.576], [0.971, 10.078, 18.673], [10.106, 8.277, 20.593], [4.513, 10.092, 16.006], [4.858, 8.276, 20.594], [6.235, 6.449, 18.743], [10.108, 4.778, 20.592], [-0.101, 10.048, 16.847], [2.092, 3.027, 22.349], [6.518, 10.054, 18.706], [8.638, 4.775, 21.985], [5.975, 3.027, 20.886], [7.369, 4.704, 18.169], [9.784, 6.526, 22.407], [7.381, 8.141, 18.272], [3.421, 10.275, 17.73], [4.857, 4.776, 20.593], [2.133, 1.274, 20.394], [7.986, 3.624, 16.338], [0.723, 6.528, 20.881], [2.092, 10.03, 22.354], [3.385, 4.774, 21.982], [7.342, 3.03, 22.363], [7.385, 4.772, 20.4], [5.686, 1.764, 16.804], [2.039, 4.716, 18.178], [6.321, 3.101, 15.139], [7.385, 1.282, 20.401], [0.872, 2.947, 18.737], [7.384, 8.276, 20.4], [4.532, 10.026, 22.405], [3.386, 1.275, 21.979], [0.0, 10.496, 14.816], [5.972, 6.526, 20.883], [3.858, 8.311, 15.568], [3.386, 8.275, 21.983], [7.342, 10.03, 22.354], [9.018, 8.838, 17.49], [2.135, 4.778, 20.395], [5.919, 9.338, 14.476], [8.637, 8.276, 21.984], [9.786, 3.025, 22.405], [10.106, 1.276, 20.589], [7.614, 2.907, 11.352], [8.612, 3.085, 18.673], [4.533, 3.024, 22.408], [1.071, 1.407, 16.697], [5.658, 4.584, 17.046], [2.349, 1.36, 18.317], [7.342, 6.528, 22.356], [8.503, 6.278, 17.562], [8.885, 0.972, 17.161], [2.135, 8.276, 20.399], [0.722, 10.027, 20.88], [8.638, 1.276, 21.984], [3.525, 3.851, 13.723], [6.496, 10.558, 13.691], [6.49, 1.419, 14.27], [3.446, 3.03, 18.046], [4.993, 3.153, 17.646], [4.77, 8.026, 14.221], [8.369, 7.98, 14.832], [0.641, 4.43, 16.685], [0.92, 8.285, 16.571], [9.18, 9.32, 13.564], [5.177, 5.281, 13.968], [3.847, 5.38, 13.052], [10.267, 2.886, 14.958], [9.805, 6.924, 16.08], [6.776, 8.016, 15.134], [4.59, 4.024, 14.89], [6.278, 8.207, 16.662]]}, "run_times": ["melt and quench of 2 cells with the learned potential PET-MAD, 64 runs (161 atoms): 4,097 to 6,039 s each on 4 vCPUs (AMD EPYC).", "r²SCAN relaxation, 128 runs (161 atoms): 120 to 942 s each on 16 vCPUs (AMD EPYC, Intel Xeon).", "HSE06 single point, 4 runs (161 atoms): 430 to 622 s each on 16 vCPUs (AMD EPYC)."]}